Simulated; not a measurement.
{"material": "amorphous In₅₀Hf₂₄Zn₁₄Sn₁₂ oxide", "family": "amorphous oxide semiconductors", "design": {"base": "In", "second": "Hf", "second_percent": 24, "third": "Sn", "third_percent": 12, "fourth": "Zn", "fourth_percent": 14}, "nominal_atomic_percent": {"Hf": 9.2, "In": 19.16, "O": 61.69, "Sn": 4.6, "Zn": 5.36}, "method": "One cell of this glass, which learned potentials quenched from the melt and DFT then relaxed. One cell's values scatter about the glass's. Springs kept the hot anions from pairing. So fast a quench leaves more disorder than a real glass has, and the composition may really crystallise or unmix. VASP then calculated the cells in r²SCAN+rVV10 at one k-point, without spin. A cell counts as relaxed if no force is over 0.15 eV/Å. A learned potential proposes how the ions follow a strain or a field, and directions in which it slides are pinned. That can leave one cell's modulus a fifth too high. The moduli are Voigt's averages, an upper bound. Neighbours are counted within 1.32 times the cation's usual distance to its three nearest anions, and their means are over the cations. The mean bond length averages each kind of bond's median. The formation energy is from the elements' crystals and molecules, whose runs had their own cutoff and k-meshes, with no correction. The electrons' responses are plain r²SCAN's. The spectrum is of independent electrons on a finer mesh, with the empty bands raised by HSE06's shift. Tauc's line is fitted where α is 30,000 to 200,000 per cm, and no gap is given where it ends well below the cells' lowest transitions. The index is at 633 nm, from ε∞ in a finite field, with that spectrum's dispersion.", "check_against_measurements": {"summary": "Against measurements on dense films and bulk glasses of oxides and oxynitrides, this method's mean error, and its root-mean-square error in a change, were: density 1% low and 5% (45 cases); Young's modulus 18% low and 21% (29 cases); index 1% high and 3% (34 cases); dielectric constant κ 3% low and 37% (76 cases); Tauc gap 13% low and 23% (31 cases, and 1 with no value). Over amorphous materials of all sorts, they were 1% high and 2% for 50 bond lengths, and 1% high and 13% for 53 coordination numbers. No formation energy or thermal conductivity was compared.", "properties": {"density": {"bar": "met", "least_change_taken_as_resolved": "12%"}, "Young's modulus": {"bar": "missed, with an error in a change of 21% (23% among films), against a bar of 11% and 64% for predicting no change", "least_change_taken_as_resolved": "26%"}, "refractive index": {"bar": "missed, with an error in a change of 4.1% among films, against a bar of 3.5% and 19% for predicting no change", "least_change_taken_as_resolved": "7%"}, "dielectric constant κ": {"bar": "missed, with an error in a change of 37% (45% among films), against a bar of 15% and 90% for predicting no change", "least_change_taken_as_resolved": "57%"}, "mean bond length": {"bar": "missed, with an error in a change of 2.7% among films, against a bar of 2% and 22% for predicting no change", "least_change_taken_as_resolved": "4%"}, "mean coordination number": {"bar": "missed, with an error in a change of 13% (15% among films), against a bar of 10% and 69% for predicting no change", "least_change_taken_as_resolved": "17%"}}}, "atoms_in_the_cell": {"Hf": 9, "In": 20, "O": 64, "Sn": 5, "Zn": 6}, "density_g_per_cm3": 7.483, "youngs_modulus_gpa": 110.011, "mean_coordination": 5.7, "mean_bond_length_angstrom": 2.118, "formation_energy_ev_per_atom": -2.263, "bulk_modulus_gpa": 108.108, "shear_modulus_gpa": 41.345, "failures": [], "structure_from_the_learned_potential": {"cubic_cell_side_angstrom": 10.974, "positions_angstrom": {"Hf": [[10.48, 0.273, 2.536], [3.131, 10.56, 8.606], [5.907, 1.266, 8.165], [9.194, 1.28, 10.14], [8.152, 8.899, 3.614], [4.994, 4.294, 1.889], [5.34, 3.141, 4.996], [2.503, 4.907, 5.031], [8.668, 9.636, 7.447]], "In": [[9.726, 3.958, 1.672], [8.605, 6.554, 8.407], [7.798, 5.304, 3.955], [7.43, 1.663, 2.115], [4.82, 1.01, 0.238], [10.632, 2.978, 4.525], [6.885, 3.656, 10.151], [3.882, 4.505, 8.606], [8.243, 3.55, 7.152], [1.623, 2.659, 10.792], [5.753, 6.472, 6.653], [0.916, 10.589, 5.875], [10.527, 6.846, 5.511], [0.773, 7.788, 8.738], [1.184, 8.412, 3.175], [2.457, 1.911, 2.938], [5.595, 8.36, 9.138], [2.747, 8.171, 6.31], [8.879, 9.218, 0.087], [4.662, 7.29, 3.367]], "O": [[10.045, 9.257, 3.067], [1.947, 3.811, 8.957], [5.987, 8.908, 3.708], [6.32, 6.121, 2.639], [6.591, 4.945, 5.584], [4.179, 8.97, 7.747], [8.989, 5.833, 0.866], [4.044, 6.793, 5.35], [10.07, 3.097, 8.188], [2.922, 1.022, 10.228], [7.061, 7.918, 7.479], [7.632, 7.687, 10.007], [9.68, 5.3, 6.684], [10.485, 5.85, 9.229], [4.766, 6.319, 8.447], [1.405, 6.375, 4.342], [7.833, 8.374, 1.639], [5.168, 7.858, 0.168], [1.165, 6.911, 1.693], [3.306, 8.53, 2.384], [9.297, 0.164, 0.846], [3.725, 5.989, 1.709], [2.904, 9.938, 5.147], [9.743, 4.728, 3.672], [8.647, 7.163, 4.512], [9.897, 8.0, 7.532], [4.206, 0.821, 7.207], [1.622, 9.355, 7.758], [6.551, 3.439, 3.289], [0.929, 1.626, 1.549], [8.509, 2.828, 0.359], [1.539, 3.777, 3.569], [1.932, 6.656, 10.163], [4.178, 4.506, 3.852], [5.91, 1.06, 4.513], [6.38, 0.05, 1.276], [2.822, 9.331, 10.385], [5.865, 2.68, 0.906], [10.105, 10.958, 7.021], [8.281, 0.139, 3.403], [8.373, 9.708, 5.46], [1.758, 0.914, 7.41], [3.845, 4.038, 6.507], [7.673, 2.036, 8.97], [1.081, 10.106, 2.009], [0.532, 4.418, 0.685], [5.065, 2.899, 9.232], [1.098, 3.684, 6.104], [0.527, 0.999, 4.298], [8.879, 2.325, 5.566], [8.633, 10.408, 9.352], [6.001, 5.163, 0.254], [3.731, 0.463, 2.022], [3.23, 3.36, 1.333], [7.42, 4.889, 8.515], [5.23, 10.745, 9.439], [0.135, 1.372, 9.912], [9.504, 2.215, 2.754], [7.104, 0.042, 7.107], [3.532, 2.033, 4.753], [10.595, 8.234, 10.512], [1.428, 6.332, 7.102], [0.697, 8.597, 5.247], [6.375, 2.581, 6.629]], "Sn": [[7.742, 0.695, 5.284], [10.937, 6.353, 0.194], [6.966, 6.816, 0.761], [3.124, 7.623, 0.531], [0.388, 4.615, 7.824]], "Zn": [[4.311, 0.18, 5.271], [1.959, 5.012, 2.063], [0.023, 1.432, 7.964], [5.167, 10.237, 2.611], [2.755, 2.313, 6.606], [2.273, 10.695, 0.734]]}}, "structure_relaxed_by_dft": {"cubic_cell_side_angstrom": 10.948, "positions_angstrom": {"Hf": [[10.435, 0.279, 2.538], [3.104, 10.544, 8.573], [5.881, 1.263, 8.152], [9.184, 1.305, 10.099], [8.111, 8.869, 3.607], [4.977, 4.282, 1.884], [5.337, 3.131, 4.993], [2.517, 4.909, 5.058], [8.637, 9.597, 7.432]], "In": [[9.716, 3.937, 1.675], [8.59, 6.542, 8.395], [7.784, 5.283, 3.934], [7.393, 1.633, 2.126], [4.799, 1.022, 0.246], [10.617, 2.985, 4.532], [6.873, 3.657, 10.127], [3.863, 4.523, 8.625], [8.217, 3.552, 7.126], [1.624, 2.654, 10.771], [5.755, 6.43, 6.664], [0.908, 10.56, 5.847], [10.499, 6.819, 5.477], [0.787, 7.763, 8.712], [1.197, 8.41, 3.173], [2.436, 1.901, 2.946], [5.581, 8.382, 9.112], [2.752, 8.153, 6.275], [8.855, 9.219, 0.085], [4.641, 7.239, 3.377]], "O": [[10.025, 9.231, 3.071], [1.939, 3.793, 8.945], [5.964, 8.867, 3.705], [6.301, 6.095, 2.624], [6.6, 4.916, 5.585], [4.167, 8.972, 7.704], [8.961, 5.814, 0.873], [4.043, 6.75, 5.362], [10.026, 3.079, 8.21], [2.921, 1.02, 10.184], [7.051, 7.914, 7.454], [7.622, 7.671, 9.98], [9.661, 5.269, 6.666], [10.464, 5.827, 9.211], [4.744, 6.34, 8.446], [1.447, 6.379, 4.306], [7.827, 8.35, 1.635], [5.163, 7.849, 0.166], [1.169, 6.923, 1.677], [3.334, 8.526, 2.366], [9.259, 0.197, 0.845], [3.711, 5.97, 1.692], [2.895, 9.903, 5.089], [9.745, 4.741, 3.674], [8.61, 7.14, 4.513], [9.889, 7.973, 7.504], [4.189, 0.825, 7.175], [1.616, 9.332, 7.728], [6.534, 3.434, 3.282], [0.892, 1.649, 1.553], [8.509, 2.838, 0.345], [1.547, 3.783, 3.582], [1.941, 6.619, 10.126], [4.181, 4.52, 3.849], [5.914, 1.066, 4.499], [6.339, 0.021, 1.275], [2.801, 9.297, 10.342], [5.873, 2.671, 0.911], [10.068, 10.933, 6.975], [8.277, 0.123, 3.4], [8.339, 9.669, 5.451], [1.751, 0.899, 7.383], [3.86, 4.046, 6.518], [7.64, 2.035, 8.947], [1.065, 10.089, 1.992], [0.538, 4.421, 0.689], [5.04, 2.896, 9.222], [1.106, 3.655, 6.11], [0.538, 1.006, 4.279], [8.869, 2.319, 5.561], [8.606, 10.4, 9.321], [5.966, 5.155, 0.242], [3.695, 0.464, 2.009], [3.23, 3.337, 1.318], [7.378, 4.894, 8.48], [5.215, 10.703, 9.417], [0.16, 1.337, 9.884], [9.462, 2.213, 2.774], [7.081, 0.037, 7.095], [3.534, 2.046, 4.747], [10.567, 8.218, 10.475], [1.458, 6.271, 7.064], [0.689, 8.569, 5.242], [6.366, 2.57, 6.619]], "Sn": [[7.738, 0.686, 5.284], [10.902, 6.344, 0.199], [6.945, 6.805, 0.752], [3.126, 7.602, 0.517], [0.386, 4.587, 7.817]], "Zn": [[4.31, 0.17, 5.244], [1.941, 5.024, 2.086], [0.018, 1.414, 7.935], [5.08, 10.135, 2.555], [2.764, 2.311, 6.609], [2.238, 10.678, 0.702]]}}, "run_times": ["melt and quench on the learned potential PET-MAD-S 1.6 (with VASP's single points, to correct its pressure), 6 runs (96 to 104 atoms): 2,603 to 10,475 s each on 16 vCPUs (AMD EPYC).", "r²SCAN+rVV10 relaxation in VASP, 6 runs (96 to 104 atoms): 596 to 3,904 s each on 16 vCPUs (AMD EPYC, Intel Xeon).", "r²SCAN response to a field in VASP, 4 runs (96 to 102 atoms): 1,552 to 3,111 s each on 16 vCPUs (AMD EPYC).", "r²SCAN+rVV10 force constants in VASP, 4 runs (96 to 102 atoms): 1,396 to 2,438 s each on 16 vCPUs (AMD EPYC, Intel Xeon).", "r²SCAN+rVV10 elastic constants in VASP, 6 runs (96 to 104 atoms): 2,450 to 8,463 s each on 16 vCPUs (AMD EPYC, Intel Xeon).", "HSE06 levels in VASP, 4 runs (96 to 102 atoms): 195 to 417 s each on 16 vCPUs (AMD EPYC, Intel Xeon).", "r²SCAN optical spectrum in VASP, 4 runs (96 to 102 atoms): 1,123 to 2,234 s each on 16 vCPUs (AMD EPYC, Intel Xeon)."]}